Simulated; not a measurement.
{"material": "AlN with Mg on 8.33% of the cation sites and Zr on 8.33% of the cation sites, as a (0001) film at +3% biaxial strain", "series": ["AlN with 4 Mg on cation sites and 4 X on cation sites, in a cell of 48 formula units, as a film at +3% strain: the element X changes", "AlN with 4 Mg on cation sites and 4 Zr on cation sites, in a cell of 48 formula units, as a film: the strain changes", "AlN with 4 X on cation sites and 4 Zr on cation sites, in a cell of 48 formula units, as a film at +3% strain: the element X changes", "AlN with n Mg on cation sites and n Zr on cation sites, in a cell of 48 formula units, as a film at +3% strain: the number n changes"], "method": "Plane-wave PAW DFT in our DFT code, with static nuclei, in a neutral periodic cell of 48 formula units, Al40Mg4Zr4N48. Structures were searched with the learned potential PET-MAD, which also proposed the steps, and relaxed on r²SCAN+rVV10's forces at the k-point (¼, ¼, ¼). Values in r²SCAN, PBEsol and LDA are each relaxed again in that functional, on its own lattice, and HSE06's are single points on the r²SCAN+rVV10 structures. Energies, gaps and charges are taken on four k-points that include Γ, after a search for lower electronic states, which also tries spin in the main method, and in the others if the gap is narrow. A gap is between the last filled and the first empty level there, a defect's included. The smooth cutoff is centred at 570 eV, or 510 eV in HSE06. The film is a bulk cell with no surfaces, whose plane is held at this strain from the same composition's stress-free wurtzite phase (positive is tensile). Its height is free. The cations are in one fixed quasi-random arrangement. Coordinations are Hoppe's effective ones, with their weighted bond lengths. The layered structure is the wurtzite's own cell, relaxed with each column's mean buckling held at zero, so it needn't be a minimum. Two cells' levels are lined up by the mean electrostatic potential at their N atoms. There is no vibrational, surface or interface energy.", "known_errors": ["The checks against measurements give mean differences, for r²SCAN+rVV10 unless another method is named. Our marks were set beforehand. A value's is in brackets, and changes between compositions or stresses have to be within 50% of their size, with 80% going the right way.", "The lattice constant a, against AlScN and GaScN films: 0.8% off on 13 values (mark 1%); the changes are 31% off; 9 of 9 go the right way. This met our marks.", "The ratio c/a, against AlScN, AlBN, GaScN and ZnMgO films: 0.9% off on 20 values (mark 1.5%); the changes are 33% off; 12 of 12 go the right way. This met our marks.", "The HSE06 gap, against AlScN, AlBN, AlYN and ZnMgO films: 12% off on 13 values (mark 10%); the changes are 39% off; 7 of 8 go the right way. This missed our marks.", "The dopant's share past which rock salt is lower than wurtzite, against where it first appears in films: 33% off on 4 values (mark 25%). This missed our marks. It's 49% against 35 to 40% in AlScN, 37% against 58% in ZnMgO, and 19% against 30% in AlCrN.", "Other dopants weren't checked, nor the effects of vacancies or strain.", "VASP's r²SCAN+rVV10 differs by 1% on 7 energies (of 339 meV per formula unit on average).", "In undoped crystals, on 33 energies (of 350 meV per formula unit on average), the differences from the RPA are 3% for r²SCAN+rVV10, 5% for r²SCAN, 9% for PBEsol, 6% for LDA and 4% for HSE06.", "A doped cell's stress-free phases are searched twice, the second time harder. So a lower form may remain.", "Another quasi-random arrangement of the dopants changed 36 energies between phases by 5% on average, and 27 meV per formula unit at most."], "energy_over_the_wurtzite_phase_meV_per_formula_unit": {"layered hexagonal (held flat)": {"r²SCAN+rVV10": 135.9, "r²SCAN": 144.0, "PBEsol": 107.2, "LDA": 103.5, "HSE06": 133.7, "methods_agree_on_the_sign": "yes"}}, "lowest_of_these": {"r²SCAN+rVV10": "wurtzite", "r²SCAN": "wurtzite", "PBEsol": "wurtzite", "LDA": "wurtzite", "HSE06": "wurtzite"}, "changes": {"from": "AlN with Mg on 8.33% of the cation sites and Zr on 8.33% of the cation sites, as a (0001) film at 0% biaxial strain", "the layered hexagonal (held flat) phase's energy over the wurtzite phase's, in meV per formula unit": {"r²SCAN+rVV10": -187.1, "r²SCAN": -184.2, "PBEsol": -180.2, "LDA": -187.2, "HSE06": -183.8, "methods_agree_on_the_sign": "yes"}, "the wurtzite phase's gap, in eV": {"r²SCAN+rVV10": -0.17, "r²SCAN": -0.15, "PBEsol": -0.18, "LDA": -0.19, "HSE06": -0.16, "methods_agree_on_the_sign": "yes"}, "the wurtzite phase's last filled and first empty levels, in eV": {"HSE06": [0.28, 0.12]}}, "phases": {"wurtzite": {"search": "PET-MAD relaxed 17 starts, of which 17 kept this phase, and r²SCAN+rVV10 refined 1.", "r²SCAN+rVV10": {"a_A": 3.269, "c_A": 4.874, "c_over_a": 1.491, "mean_u": 0.3983, "least_and_most_buckling_of_a_column_A": [0.26, 0.57], "volume_per_cation_site_A3": 22.56, "by_element": {"Al": {"coordination": 4.0, "bond_A": 1.921, "bader_charge_e": 2.49}, "Mg": {"coordination": 4.0, "bond_A": 2.091, "bader_charge_e": 1.7}, "Zr": {"coordination": 4.1, "bond_A": 2.085, "bader_charge_e": 2.31}, "N": {"coordination": 3.9, "bond_A": 1.941, "bader_charge_e": -2.41}}, "mean_stress_in_the_plane_GPa": 10.6}, "r²SCAN": {"a_A": 3.273, "c_A": 4.887}, "PBEsol": {"a_A": 3.278, "c_A": 4.864}, "LDA": {"a_A": 3.253, "c_A": 4.82}, "gap_eV": {"r²SCAN+rVV10": 2.76, "r²SCAN": 2.79, "PBEsol": 2.34, "LDA": 2.32, "HSE06": 3.57}}, "layered hexagonal (held flat)": {"r²SCAN+rVV10": {"a_A": 3.269, "c_A": 4.34, "c_over_a": 1.327, "mean_u": 0.5, "least_and_most_buckling_of_a_column_A": [0.0, 0.0], "volume_per_cation_site_A3": 20.09, "by_element": {"Al": {"coordination": 4.1, "bond_A": 1.907, "bader_charge_e": 2.52}, "Mg": {"coordination": 4.6, "bond_A": 2.05, "bader_charge_e": 1.7}, "Zr": {"coordination": 4.6, "bond_A": 2.064, "bader_charge_e": 2.3}, "N": {"coordination": 4.1, "bond_A": 1.926, "bader_charge_e": -2.44}}, "mean_stress_in_the_plane_GPa": -11.0}, "r²SCAN": {"a_A": 3.273, "c_A": 4.35}, "PBEsol": {"a_A": 3.278, "c_A": 4.336}, "LDA": {"a_A": 3.253, "c_A": 4.292}, "gap_eV": {"r²SCAN+rVV10": 2.07, "r²SCAN": 2.09, "PBEsol": 1.69, "LDA": 1.65, "HSE06": 2.82}, "last_filled_and_first_empty_levels'_shifts_from_the_wurtzite_phase_eV": {"HSE06": [0.79, 0.04]}}}, "r²SCAN+rVV10_structure_of_the_wurtzite_phase": {"cell_A": [[9.808, 0.0, 0.0], [0.0, 11.326, 0.0], [0.0, 0.0, 9.749]], "fractional_positions": {"Al": "0.0003 0.9996 0.9996; 0.1655 0.2461 0.9988; 0.0017 0.1613 0.2521; 0.1631 0.4077 0.2487; 0.9982 0.9986 0.5033; 0.1629 0.2456 0.5034; 0.9996 0.1656 0.7507; 0.1632 0.4112 0.7534; 0.0071 0.5038 0.9945; 0.1594 0.7565 0.9934; 0.0027 0.6729 0.2548; 0.1615 0.9248 0.2531; 0.9961 0.5001 0.5079; 0.1596 0.7590 0.5079; 0.9996 0.6689 0.7501; 0.1653 0.9212 0.7519; 0.3318 0.0003 0.9991; 0.5010 0.2484 0.9999; 0.3317 0.1684 0.2510; 0.5013 0.4023 0.2483; 0.5026 0.2424 0.5037; 0.3341 0.1619 0.7517; 0.3328 0.4915 0.0004; 0.4980 0.7570 0.9883; 0.5027 0.9291 0.2555; 0.5046 0.7585 0.5114; 0.4977 0.9206 0.7520; 0.8327 0.2436 0.9938; 0.6660 0.1585 0.2526; 0.6699 0.9979 0.5037; 0.8332 0.2455 0.5061; 0.6649 0.1654 0.7519; 0.8362 0.4166 0.7568; 0.6609 0.4976 0.9888; 0.8421 0.7545 0.9947; 0.8358 0.9242 0.2530; 0.6732 0.4988 0.5127; 0.8366 0.7530 0.5071; 0.6717 0.6701 0.7543; 0.8365 0.9182 0.7527", "Mg": "0.3317 0.0022 0.4969; 0.5012 0.4089 0.7494; 0.3303 0.6691 0.7532; 0.6674 0.0000 0.9939", "Zr": "0.3269 0.6717 0.2260; 0.3318 0.4956 0.4927; 0.8377 0.4120 0.2358; 0.6689 0.6732 0.2390", "N": "0.9992 0.0030 0.1956; 0.1612 0.2474 0.1944; 0.9974 0.1647 0.4476; 0.1470 0.4097 0.4431; 0.9988 0.0032 0.6973; 0.1642 0.2477 0.6989; 0.9998 0.1657 0.9457; 0.1661 0.4136 0.9497; 0.0152 0.5100 0.1921; 0.1513 0.7626 0.1919; 0.9989 0.6644 0.4494; 0.1514 0.9138 0.4433; 0.0000 0.4993 0.7028; 0.1534 0.7585 0.6998; 0.0013 0.6658 0.9451; 0.1650 0.9195 0.9490; 0.3311 0.0029 0.2010; 0.5027 0.2423 0.1973; 0.3311 0.1844 0.4420; 0.5190 0.4101 0.4470; 0.3301 0.9993 0.7076; 0.4994 0.2337 0.6940; 0.3322 0.1678 0.9500; 0.4967 0.4153 0.9607; 0.3326 0.4833 0.2097; 0.5000 0.7688 0.1887; 0.3331 0.6803 0.4484; 0.5133 0.9132 0.4471; 0.3193 0.4927 0.6959; 0.5130 0.7546 0.7035; 0.3296 0.6630 0.9784; 0.4869 0.9143 0.9443; 0.6698 0.9990 0.2069; 0.8344 0.2355 0.1932; 0.6707 0.1647 0.4486; 0.8342 0.4158 0.4506; 0.6706 0.9998 0.7013; 0.8346 0.2521 0.7004; 0.6664 0.1793 0.9433; 0.8372 0.4174 0.9598; 0.6548 0.4942 0.1895; 0.8476 0.7582 0.1939; 0.6691 0.6649 0.4526; 0.8352 0.9149 0.4494; 0.6810 0.5063 0.7056; 0.8351 0.7509 0.7003; 0.6689 0.6684 0.9580; 0.8477 0.9116 0.9439"}}, "run_times": ["one phase's search with PET-MAD, and its r²SCAN+rVV10 relaxations in our DFT code (96 atoms): 162 s on 4 vCPUs (AMD EPYC).", "one phase's search with PET-MAD, and its r²SCAN+rVV10 relaxations in our DFT code (96 atoms): 140 s on 8 vCPUs (AMD EPYC).", "one phase's r²SCAN+rVV10 relaxations in our DFT code as a clamped film, with starts and steps from PET-MAD (96 atoms): 105 s on 8 vCPUs (AMD EPYC).", "one route's r²SCAN+rVV10 relaxations and elastic bands in our DFT code, with starts and steps from PET-MAD (96 atoms): 785 s on 8 vCPUs (AMD EPYC 9755).", "r²SCAN+rVV10 single points in our DFT code, with a search for lower electronic states and Bader charges (96 atoms): 398 s on 8 vCPUs (AMD EPYC 9755).", "the phases, bands and saddle relaxed again in r²SCAN, in our DFT code, with steps from PET-MAD (96 atoms): 442 s on 8 vCPUs (AMD EPYC 9755).", "r²SCAN single points in our DFT code, with a search for lower electronic states (96 atoms): 201 s on 8 vCPUs (AMD EPYC 9755).", "the phases, bands and saddle relaxed again in PBEsol, in our DFT code, with steps from PET-MAD (96 atoms): 278 s on 8 vCPUs (AMD EPYC 9755).", "PBEsol single points in our DFT code, with a search for lower electronic states (96 atoms): 59 s on 8 vCPUs (AMD EPYC 9755).", "the phases, bands and saddle relaxed again in LDA, in our DFT code, with steps from PET-MAD (96 atoms): 269 s on 8 vCPUs (AMD EPYC 9755).", "LDA single points in our DFT code, with a search for lower electronic states (96 atoms): 36 s on 8 vCPUs (AMD EPYC 9755).", "HSE06 single points in our DFT code, with a search for lower electronic states (96 atoms): 24 s on one H100."]}